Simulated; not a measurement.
{"formula": "Rb2TiSb2", "space_group": "Ibam", "property": "relaxed structure and formation energy", "method": {"name": "r²SCAN+rVV10", "program": "dft"}, "notes": ["A learned potential took the relaxation's first steps, and DFT finished it. No distortion of lower symmetry was looked for, except any that an order of spins or orbitals brings, so the crystal may be unstable against one.", "The values with spin–orbit coupling rest on a further run, with no atom moved. All the others leave it out.", "The hull is built from a list of measured and predicted phases of these elements, in the same method. Most of those were relaxed by a learned potential and then loosely by DFT, which in a few left the potential's cell as it was.", "In our tests the cohesive energies of 22 transition metals missed by 0.4 eV per atom on average, and a compound carries its elements' errors in proportion.", "Our list of phases has no other structure of this formula, so none was compared."], "caution": "Some of these results are doubtful; see the notes after them.", "structure": {"cell": {"a": 7.751, "b": 14.779, "c": 6.977}, "sites": [["Rb", "8j", 0.1589, 0.3507, 0], ["Ti", "4a", 0, 0, 0.25], ["Sb", "8j", 0.1802, 0.1004, 0]], "relaxed_in": "r²SCAN+rVV10", "before_relaxation": {"source": "a guess, made by putting other elements into another crystal's structure, and relaxing or resizing it with learned potentials", "space_group": "Ibam", "cell": {"a": 7.863, "b": 14.882, "c": 7.029}, "sites": [["Rb", "8j", 0.1616, 0.351, 0], ["Ti", "4a", 0, 0, 0.25], ["Sb", "8j", 0.1765, 0.0988, 0]]}}, "values": {"formation_energy_eV_per_atom": -0.574, "energy_above_hull_meV_per_atom": 3, "cohesive_energy_eV_per_atom": 3.01, "band_gap_eV": 0.36, "gap_is_direct": false, "least_direct_gap_eV": 0.39, "density_g_per_cm3": 3.84, "volume_Å3_per_atom": 39.96, "magnetic_order": "none", "formation_energy_with_spin_orbit_eV_per_atom": -0.575, "band_gap_with_spin_orbit_eV": 0.35, "least_direct_gap_with_spin_orbit_eV": 0.37, "dimensions_of_bonding": 3, "is_polar": false, "nearest_neighbours_Å": {"Ti–Sb": 2.68, "Rb–Sb": 3.7}, "neighbours": {"Rb": "6 Sb at 3.70 to 4.11 Å, 2 Ti at 3.86 Å and 2 Rb at 4.27 Å", "Ti": "4 Sb at 2.68 Å, 2 Ti at 3.49 Å and 4 Rb at 3.86 Å", "Sb": "2 Ti at 2.68 Å (81° apart), 6 Rb at 3.70 to 4.11 Å and 1 Sb at 4.08 Å"}, "lowest_mixture_of_other_formulas": [{"formula": "Rb8TiSb4", "space_group": "Fd-3m", "share_of_atoms": 0.387, "formation_energy_eV_per_atom": -0.571, "structure_is_by_analogy": true}, {"formula": "RbSb", "space_group": "P2_1/c", "share_of_atoms": 0.323, "formation_energy_eV_per_atom": -0.569, "structure_is_from": "the Materials Project"}, {"formula": "Ti10Sb7", "space_group": "P-31m", "share_of_atoms": 0.289, "formation_energy_eV_per_atom": -0.593, "structure_is_by_analogy": true}], "energy_above_that_mixture_meV_per_atom": 3}, "notes_on_the_results": {"notes": ["With a gap as narrow as this crystal's, r²SCAN+rVV10 can put the wrong valley lowest, as it does in Ge.", "The formation energy is relative to bcc Rb, ω-Ti (lower in r²SCAN+rVV10 than its usual form) and rhombohedral Sb.", "The relaxed crystal is itself among the listed phases, one built by analogy with a form of Rb₂TiAs₂.", "No moments survive from a start with parallel spins.", "The band gap is indirect, from the zone-boundary point k = (0, 1, 0) to a point near k = (0, 1, 0.07). At their nearest, the two edges' k-points lie 0.06 Å⁻¹ apart. The least direct gap lies at the zone-boundary point k = (0, 1, 0). Here k is in the reciprocal axes of the conventional cell.", "Spin–orbit coupling changes the gap by at most a third, and on average narrows the direct gaps by under a third of the least one, so the bands are taken not to be inverted by it.", "In r²SCAN+rVV10, a gap as narrow as this crystal's is often half the real one, or less."], "on_the_method": {"known_error": "On compounds with a large volume per atom in our tests, it missed measured formation enthalpies by 0.06 eV per atom and volumes by 1.7% on average. Its competing phases and elements may have used any of our builds. Put on one zero, their energies agreed within 0.13 meV per atom in nine of ten, but about one magnetic run in fifty ended in another state."}}, "run_times": {"relaxation_and_ground_state": ["The learned potential PET-MAD, first guess at the structure, which DFT may not use (10 atoms): 11 s on 4 vCPUs (Intel Xeon).", "r²SCAN+rVV10 single point, 5 runs (10 atoms): from 9 s (32 k-points, light settings) to 24 s (128 k-points) on 4 vCPUs (Intel Xeon), summing to 87 s.", "r²SCAN+rVV10 relaxation, 2 runs (10 atoms): 6 s (96 k-points, 2 steps) and 16 s (48 k-points, 6 steps) on 16 vCPUs (Intel Xeon).", "r²SCAN+rVV10 single point with band energies, 2 runs (10 atoms, 72 k-points): 9 s (bands at 76 k-points) and 10 s (bands at 22 k-points) on 16 vCPUs (Intel Xeon).", "r²SCAN+rVV10 single point with band energies, 2 runs (10 atoms, 72 k-points): 26 s (bands at 19 k-points) and 27 s (bands at 20 k-points) on 4 vCPUs (Intel Xeon).", "r²SCAN+rVV10+SOC single point with band energies, 2 runs (10 atoms, 32 k-points): 22 s (bands at 10 k-points) and 31 s (with a search for the band edges over many further k-points) on 16 vCPUs (Intel Xeon).", "Together these used 35 vCPU-minutes."]}}